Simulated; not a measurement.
{"formula": "Ca2NF", "space_group": "Fd-3m", "property": "phonon spectrum", "method": {"name": "harmonic phonons by finite displacements in r²SCAN", "program": "The DFT code for the forces and phonopy 4.13 for the interpolation, with our own scripts for the force constants and sums", "known_error": "In our tests of r²SCAN on insulators without moments, the highest optical frequency at Γ, without any longitudinal shift, was typically 1.3% from the measured one (91 crystals) and the entropy at 298 K 1.2% (62), with nine in ten within about 6 and 4%, but one soft polar mode was 30% too low."}, "notes": ["The force constants are from frozen waves at 3 distinct wavevectors, on a superlattice that is at least 14 Å across.", "The LO–TO splitting is from Born charges and ε∞ found by perturbation theory with r²SCAN.", "The optical frequencies at Γ are without the shift of the longitudinal modes.", "The sums over the modes are given whether or not the crystal survives to each temperature, and leave out anharmonicity and thermal expansion.", "An instability between the calculated wavevectors could be missed, as could a weak one to a uniform strain.", "The Debye temperature is that of a Debye spectrum with the same mean frequency, and can lie far from the usual one, which rests on the sound waves.", "The dispersion's lines are in the reciprocal axes of the conventional cell, and run from Γ up to the wave that doubles the primitive cell. A point with * is interpolated, which is least sure for the lowest branches, and can make a real mode imaginary. At ζ = 0 the longitudinal modes have their shift for that direction.", "The remaining notes are on the crystal's structure and ground state.", "The gap in r²SCAN is typically 20 to 30% too narrow, by our tests."], "values": {"has_imaginary_modes": false, "highest_frequency_cm-1": 568, "optical_frequencies_at_gamma_cm-1": [112, 112, 112, 155, 155, 155, 167, 167, 167, 182, 182, 183, 184, 184, 190, 190, 190, 194, 194, 194, 198, 198, 198, 211, 211, 211, 286, 286, 317, 333, 333, 333, 345, 345, 345, 355, 360, 360, 360, 400, 400, 504, 504, 504, 540], "highest_longitudinal_frequency_at_gamma_cm-1": 568, "frequencies_at_zone_boundary_cm-1": {"L": [86, 86, 111, 111, 132, 132, 139, 146, 160, 169, 179, 179, 181, 181, 182, 189, 189, 198, 201, 201, 201, 201, 206, 220, 220, 229, 229, 239, 250, 280, 280, 285, 303, 303, 310, 326, 332, 352, 352, 375, 375, 432, 432, 472, 472, 526, 526, 565], "X": [112, 112, 118, 118, 132, 132, 143, 143, 152, 152, 177, 177, 178, 178, 192, 192, 197, 197, 201, 201, 205, 205, 222, 222, 225, 225, 251, 251, 254, 254, 273, 273, 284, 284, 308, 308, 349, 349, 364, 364, 412, 412, 487, 487, 489, 489, 527, 527]}, "dispersion_cm-1": {"(ζ, 0, 0)": {"ζ = 0": [0, 0, 0, 112, 112, 124, 155, 155, 155, 167, 167, 167, 182, 182, 183, 184, 184, 190, 190, 194, 194, 194, 198, 198, 198, 207, 211, 211, 236, 286, 286, 317, 333, 333, 333, 345, 345, 345, 355, 360, 360, 400, 400, 485, 504, 504, 540, 568], "ζ = 1/2*": [71, 71, 97, 113, 113, 136, 151, 151, 154, 159, 166, 171, 171, 185, 190, 190, 191, 194, 197, 197, 203, 204, 209, 209, 216, 218, 218, 225, 232, 277, 279, 308, 317, 317, 323, 335, 341, 348, 348, 377, 377, 388, 428, 496, 500, 500, 539, 550], "ζ = 1": [112, 112, 118, 118, 132, 132, 143, 143, 152, 152, 177, 177, 178, 178, 192, 192, 197, 197, 201, 201, 205, 205, 222, 222, 225, 225, 251, 251, 254, 254, 273, 273, 284, 284, 308, 308, 349, 349, 364, 364, 412, 412, 487, 487, 489, 489, 527, 527]}, "(ζ, ζ, 0)": {"ζ = 0": [0, 0, 0, 112, 112, 124, 155, 155, 155, 167, 167, 167, 182, 182, 183, 184, 184, 190, 190, 194, 194, 194, 198, 198, 198, 207, 211, 211, 236, 286, 286, 317, 333, 333, 333, 345, 345, 345, 355, 360, 360, 400, 400, 485, 504, 504, 540, 568], "ζ = 1/2*": [80, 103, 114, 116, 130, 135, 136, 149, 153, 164, 170, 174, 176, 184, 188, 190, 193, 197, 198, 202, 204, 205, 205, 214, 217, 225, 228, 234, 255, 274, 274, 292, 301, 307, 311, 324, 336, 357, 362, 374, 389, 399, 441, 467, 494, 513, 536, 552], "ζ = 1": [112, 112, 118, 118, 132, 132, 143, 143, 152, 152, 177, 177, 178, 178, 192, 192, 197, 197, 201, 201, 205, 205, 222, 222, 225, 225, 251, 251, 254, 254, 273, 273, 284, 284, 308, 308, 349, 349, 364, 364, 412, 412, 487, 487, 489, 489, 527, 527]}, "(ζ, ζ, ζ)": {"ζ = 0": [0, 0, 0, 112, 112, 124, 155, 155, 155, 167, 167, 167, 182, 182, 183, 184, 184, 190, 190, 194, 194, 194, 198, 198, 198, 207, 211, 211, 236, 286, 286, 317, 333, 333, 333, 345, 345, 345, 355, 360, 360, 400, 400, 485, 504, 504, 540, 568], "ζ = 1/4*": [53, 53, 100, 113, 113, 135, 148, 148, 150, 168, 170, 170, 171, 185, 185, 186, 186, 193, 193, 202, 202, 202, 208, 208, 209, 214, 214, 225, 239, 281, 281, 312, 318, 327, 327, 333, 342, 349, 349, 365, 365, 408, 408, 493, 493, 501, 539, 566], "ζ = 1/2": [86, 86, 111, 111, 132, 132, 139, 146, 160, 169, 179, 179, 181, 181, 182, 189, 189, 198, 201, 201, 201, 201, 206, 220, 220, 229, 229, 239, 250, 280, 280, 285, 303, 303, 310, 326, 332, 352, 352, 375, 375, 432, 432, 472, 472, 526, 526, 565]}}, "density_of_states": {"bin_width_cm-1": 40, "percent_of_modes": [0, 1, 7, 11, 22, 17, 7, 8, 7, 5, 3, 2, 4, 4, 0]}, "mean_frequency_cm-1": 259, "mean_frequency_by_element_cm-1": {"Ca": 224, "N": 407, "F": 180}, "debye_temperature_of_the_mean_frequency_K": 497, "widest_gap_cm-1": 0, "zero_point_energy_meV_per_atom": 48.2, "vibrational_free_energy_meV_per_atom": {"50 K": 48, "100 K": 46, "200 K": 35, "298 K": 15, "600 K": -87, "1000 K": -281}, "vibrational_entropy_J_per_K_mol_atoms": {"50 K": 1.0, "100 K": 5.5, "200 K": 15.8, "298 K": 23.8, "600 K": 39.9, "1000 K": 52.4}, "isochoric_heat_capacity_J_per_K_mol_atoms": {"50 K": 3.1, "100 K": 10.6, "200 K": 18.6, "298 K": 21.6, "600 K": 24.0, "1000 K": 24.6}, "isochoric_specific_heat_at_298_K_J_per_g_K": 0.763, "mean_on_site_force_constant_N_per_m": {"Ca": 134, "N": 146, "F": 40}, "rms_displacement_along_one_axis_at_298_K_Å": {"Ca": 0.08, "N": 0.081, "F": 0.126}, "rms_displacement_along_one_axis_at_0_K_Å": {"Ca": 0.047, "N": 0.058, "F": 0.073}}, "structure": {"origin_choice": 2, "cell": {"a": 9.93}, "sites": [["Ca", "32e", 0.2396, 0.2396, 0.2396], ["N", "16c", 0, 0, 0], ["F", "16d", 0.5, 0.5, 0.5]], "relaxed_in": "r²SCAN", "starting_structure": "a calculated one from the Open Quantum Materials Database"}, "ground_state": {"method": "r²SCAN", "program": "dft", "energy_above_hull_meV_per_atom": 0, "magnetic_order": "none"}, "notes_on_the_results": {"notes": ["The zone's boundary is listed only where a wave doubles the cell. The softest mode there has 82% of its kinetic energy on Ca and 12% on N, and moves the atoms mostly across the wavevector. Ca moves furthest.", "The spectrum has no gap wider than 6 cm⁻¹."]}, "run_times": {"this_property": ["r²SCAN single point (16 atoms, 128 k-points): 6 s on 4 vCPUs (AMD EPYC).", "r²SCAN single point, 17 runs: from 13 s (16 atoms, 128 k-points) to 35 s (32 atoms, 64 k-points) on 16 vCPUs (AMD EPYC), summing to 6.2 min.", "r²SCAN DFPT permittivity and Born charges with their ground state (16 atoms, 4×4×4 k-mesh, further k-points of its own for the field's response): 15 s on 16 vCPUs (AMD EPYC).", "phonopy, phonon spectrum and thermal properties from given force constants (16 atoms): 3 s on 4 vCPUs (AMD EPYC).", "phonopy, phonon density of states from given force constants (16 atoms): 2 s on 4 vCPUs (AMD EPYC).", "phonopy, phonon dispersion from given force constants (16 atoms): 2 s on 4 vCPUs (AMD EPYC).", "Together these used 1.7 vCPU-hours."]}}